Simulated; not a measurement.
{"formula": "La2Pd6Sb", "space_group": "C2/m", "property": "electric field gradients and quadrupole couplings", "method": {"name": "r²SCAN", "program": "our DFT code", "known_error": "In our tests on 74 crystals, 83 quadrupole couplings of various elements lay typically 10% from the measured ones, and within 25% four times in five, though small ones can be far off."}, "notes": ["The gradients are for atoms at rest. Vzz is the tensor's principal value of largest size. A coupling is the size of eQVzz/h, for the isotope's tabulated quadrupole moment Q (Stone, IAEA, INDC(NDS)-0833, 2021). A site's number counts its element's sites in the structure's order.", "Spin–orbit coupling is left out, which can move the gradients at and beside Sb. In our tests it moved some heavy elements' by next to nothing, and Bi's in Bi₂Se₃ by over half."], "caution": "Some of these results are doubtful; see the notes after them.", "structure": {"cell": {"a": 10.005, "b": 5.78, "c": 6.408, "beta": 103.15}, "sites": [["La", "4i", 0.3643, 0, 0.1833], ["Pd", "4i", 0.1215, 0, 0.6777], ["Pd", "8j", 0.1401, 0.2603, 0.3216], ["Sb", "2a", 0, 0, 0]], "relaxed_in": "r²SCAN", "starting_structure": "a calculated one from the Alexandria database"}, "values": {"sites": {"La": {"Vzz_1e21_V_per_m2": 2.66, "asymmetry": 0.39, "isotope": "139La", "quadrupole_coupling_size_MHz": 13.2, "highest_NQR_line_MHz": 2.8}, "Pd1": {"Vzz_1e21_V_per_m2": 11.1, "asymmetry": 0.34, "isotope": "105Pd", "quadrupole_coupling_size_MHz": 176, "highest_NQR_line_MHz": 51.8}, "Pd2": {"Vzz_1e21_V_per_m2": 13.1, "asymmetry": 0.42, "isotope": "105Pd", "quadrupole_coupling_size_MHz": 209, "highest_NQR_line_MHz": 60.6}, "Sb": {"Vzz_1e21_V_per_m2": 3.29, "asymmetry": 0.22, "Vzz_axis": "at 67° to its shortest bond (to Pd)", "isotope": "121Sb", "quadrupole_coupling_size_MHz": 43.1, "highest_NQR_line_MHz": 12.8}}}, "ground_state": {"method": "r²SCAN", "program": "our DFT code", "energy_above_hull_meV_per_atom": 55, "magnetic_order": "none"}, "notes_on_the_results": {"notes": ["By Löwdin's projections, Sb's p orbital along the axis of Vzz holds 1.15 electrons, and the two across it 1.17 each on average. These counts move charge from anions to cations, so they compare only between sites with like neighbours, and to about 0.03 electron. In our tests an imbalance of under 0.2 electron followed the gradient poorly.", "The gradient at Pd1 and Pd2 is what is left of large parts that cancel. In our repeats of gradients over 0.3 × 10²¹ V/m² that passed our other checks, our DFT code's and VASP's sizes differed by over a quarter at 3 of 36 sites of Pd and 12 of 55 of Pt.", "At La, Pd1 and Pd2, a coarser mesh of k-points may change the gradient by up to a quarter, or by 0.04 × 10²¹ V/m² where it is small."]}, "run_times": {"this_property": ["Our DFT code, r²SCAN single point with electric field gradients, 2 runs (9 atoms): 23 s (1,089 k-points) and 34 s (2,156 k-points) on 16 vCPUs (AMD EPYC).", "Our DFT code, r²SCAN single point (9 atoms, 540 k-points): 21 s on 16 vCPUs (AMD EPYC).", "Together these used 21 vCPU-minutes."]}}